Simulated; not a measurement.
{"formula": "CuTe", "space_group": "Pmmn", "property": "phonon spectrum", "method": {"name": "harmonic phonons by finite displacements in r²SCAN+rVV10", "program": "Our DFT code for the forces and phonopy 4.13 for the interpolation, with our own scripts for the force constants and sums", "known_error": "In our tests of r²SCAN, 11 of 136 crystals with a measured structure had an imaginary mode, and in 7 crystals whose lowest mode was at 20i to 73i cm⁻¹, VASP's lay within 9 cm⁻¹ of it."}, "notes": ["The force constants are from frozen waves at 14 distinct wavevectors, on a superlattice that is at least 15 Å across. The softest waves were calculated again with more k-points.", "The electrons are smeared by 0.15 eV, which weakens any anomaly that comes from the Fermi surface.", "The zone's boundary is listed only where a wave doubles the cell.", "In a metal an imaginary mode can depend on the functional: in our test on a compound without moments, one of about 70i cm⁻¹ in r²SCAN was a real 75 in PBEsol.", "The k-points can move a metal's low modes far: in our tests a denser mesh raised one by half in one metal, and made a large imaginary one real in another.", "A negative frequency is an imaginary one.", "Wavevectors q are in the reciprocal axes of the conventional cell.", "The values leave out spin–orbit coupling."], "caution": "Some of these results are doubtful; see the notes after them.", "structure": {"origin_choice": 2, "cell": {"a": 3.239, "b": 3.97, "c": 7.064}, "sites": [["Cu", "2a", 0.25, 0.25, 0.0349], ["Te", "2b", 0.25, 0.75, 0.2694]], "relaxed_in": "r²SCAN+rVV10", "starting_structure": "a measured one from the Crystallography Open Database"}, "values": {"has_imaginary_modes": true, "most_imaginary_frequency_cm-1": -11, "most_imaginary_at": "q = (1/4, 0, 1/2)", "highest_frequency_cm-1": 210, "optical_frequencies_at_gamma_cm-1": [73, 84, 84, 127, 131, 144, 157, 185, 209], "frequencies_at_zone_boundary_cm-1": {"q = (0, 0, 1/2)": [19, 25, 33, 70, 81, 85, 127, 128, 142, 156, 187, 209], "q = (1/2, 0, 0)": [51, 51, 68, 68, 90, 90, 141, 141, 172, 172, 179, 179], "q = (1/2, 0, 1/2)": [51, 51, 68, 68, 89, 89, 144, 144, 171, 171, 179, 179], "q = (0, 1/2, 0)": [57, 57, 70, 70, 99, 99, 103, 103, 158, 158, 199, 199], "q = (0, 1/2, 1/2)": [57, 57, 61, 61, 103, 103, 103, 103, 158, 158, 199, 199], "q = (1/2, 1/2, 0)": [60, 60, 78, 78, 107, 107, 124, 124, 168, 168, 202, 202], "q = (1/2, 1/2, 1/2)": [60, 60, 80, 80, 108, 108, 122, 122, 168, 168, 202, 202]}, "dispersion_cm-1": {"(ζ, 0, 0)": {"ζ = 0": [0, 0, 0, 73, 84, 84, 127, 131, 144, 157, 185, 209], "ζ = 1/8*": [-26, 19, 24, 78, 83, 84, 125, 134, 146, 157, 185, 207], "ζ = 1/4": [22, 39, 44, 80, 81, 90, 121, 139, 151, 161, 185, 200], "ζ = 3/8*": [43, 54, 58, 75, 86, 91, 129, 142, 160, 168, 181, 191], "ζ = 1/2": [51, 51, 68, 68, 90, 90, 141, 141, 172, 172, 179, 179]}, "(0, ζ, 0)": {"ζ = 0": [0, 0, 0, 73, 84, 84, 127, 131, 144, 157, 185, 209], "ζ = 1/8*": [18, 36, 39, 79, 85, 87, 121, 124, 143, 164, 181, 210], "ζ = 1/4*": [35, 62, 64, 82, 91, 92, 104, 116, 142, 172, 177, 209], "ζ = 3/8*": [54, 63, 69, 75, 97, 97, 99, 109, 148, 165, 190, 205], "ζ = 1/2": [57, 57, 70, 70, 99, 99, 103, 103, 158, 158, 199, 199]}, "(0, 0, ζ)": {"ζ = 0": [0, 0, 0, 73, 84, 84, 127, 131, 144, 157, 185, 209], "ζ = 1/8*": [7, 9, 12, 73, 84, 84, 127, 130, 144, 157, 185, 209], "ζ = 1/4*": [14, 17, 23, 72, 83, 85, 127, 129, 143, 157, 186, 209], "ζ = 3/8*": [18, 23, 31, 71, 81, 85, 127, 128, 143, 156, 187, 209], "ζ = 1/2": [19, 25, 33, 70, 81, 85, 127, 128, 142, 156, 187, 209]}}, "density_of_states": {"bin_width_cm-1": 20, "percent_of_modes": [1, 6, 11, 14, 15, 13, 5, 8, 12, 8, 7], "percent_imaginary": 0.9}, "mean_frequency_cm-1": null, "zero_point_energy_meV_per_atom": null, "vibrational_entropy_J_per_K_mol_atoms": null, "isochoric_heat_capacity_J_per_K_mol_atoms": null}, "measured": ["The measured standard entropy is 42.8 ± 1.1 J/(K·mol of atoms), at 298 K, from the electromotive force of cells (assessed by Pashinkin and Fedorov, Inorganic Materials, 2003).", "A measured entropy includes any share of the spins and of the conduction electrons, and what expansion adds, which a value at a fixed volume leaves out."], "ground_state": {"method": "r²SCAN+rVV10", "program": "our DFT code", "energy_above_hull_meV_per_atom": 0, "magnetic_order": "none"}, "notes_on_the_results": {"notes": ["There are imaginary modes at 1 of the 14 wavevectors that were calculated. The lowest calculated mode is 11i cm⁻¹ at q = (1/4, 0, 1/2). It has 53% of its kinetic energy on Cu and 47% on Te. Cu moves furthest. So the crystal, as calculated, would probably distort at 0 K, unless zero-point motion prevents it. Heat can make such a structure stable, which harmonic phonons can't show. The interpolation between the waves goes down to 31i cm⁻¹, which may be its own error.", "The sums over the modes don't count as values, since they need every mode to be real. With every imaginary mode, which is 0.9% of all, taken as a real one of the same size, the sums over the zone give a mean frequency of 112 cm⁻¹, a zero-point energy of 20.8 meV per atom, and at 298 K an entropy of 44.3 and a heat capacity of 24.2 J/(K·mol of atoms).", "The dispersion's lines are in the reciprocal axes of the conventional cell, and run from Γ up to the wave that doubles the primitive cell. A point with * is interpolated, which is least sure for the lowest branches, and can make a real mode imaginary. A mode with * that lies below the lowest calculated one may be the interpolation's own error. Here the interpolation may well make the lowest modes too soft."]}, "run_times": {"this_property": ["Our DFT code, r²SCAN+rVV10 single point, 5 runs (4 atoms): from 20 s (1,536 k-points) to 36 s (1,920 k-points) on 4 vCPUs (AMD EPYC), summing to 2.3 min.", "Our DFT code, r²SCAN+rVV10 single point, 116 runs: from 16 s (4 atoms, 3,840 k-points) to 4.4 min (32 atoms, 240 k-points) on 16 vCPUs (AMD EPYC), summing to 2.8 h.", "phonopy, phonon spectrum and thermal properties from given force constants, 2 runs (4 atoms): 1 s each on 4 vCPUs (AMD EPYC).", "phonopy, phonon density of states from given force constants (4 atoms): 1 s on 4 vCPUs (AMD EPYC).", "phonopy, phonon dispersion from given force constants (4 atoms): 1 s on 4 vCPUs (AMD EPYC).", "Together these used 46 vCPU-hours."]}}